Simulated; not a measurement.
{"formula": "Ba2RuF8", "space_group": "C2/m", "property": "effective masses", "method": {"name": "r²SCAN without spin–orbit coupling or phonons, as the bare bands' conductivity masses, averaged over each edge's carriers at 300 K", "program": "The DFT code and BoltzTraP2 26.3.1", "known_error": "We have no test on magnets or on bands as narrow as its electrons' and holes', whose masses depend strongly on the functional, and whose real carriers often hop as small polarons."}, "notes": ["A carrier's mass is the harmonic mean over directions.", "The distance to the next band is the least at one k-point, among the states within 0.1 eV of the edge.", "The moments are held in their order, which a real crystal may have lost at 300 K. Another order, even of nearly the same energy, can halve or double a heavy mass.", "Values are capped at 50 mₑ. A heavier mass is only rough, and the interpolation's noise can make it far too light.", "The remaining notes are on the crystal's structure and ground state.", "r²SCAN can choose the wrong magnetic order, or give one to a crystal that really has none."], "caution": "Some of these results are doubtful; see the notes after them.", "structure": {"cell": {"a": 10.683, "b": 7.989, "c": 4.94, "beta": 110.08}, "sites": [["Ba", "4i", 0.3356, 0, 0.6385], ["Ru", "2a", 0, 0, 0], ["F", "4i", 0.1071, 0, 0.7702], ["F", "4i", 0.4097, 0, 0.1922], ["F", "8j", 0.1191, 0.1691, 0.2455]], "relaxed_in": "r²SCAN", "starting_structure": "a calculated one from the Alexandria database"}, "values": {"electron_mass_mₑ": "over 50", "electron_masses_by_direction_mₑ": {"along b": "over 50", "at 21° from [101]": "over 50", "at 22° from [10−1]": "over 50"}, "electron_density_of_states_mass_mₑ": 36, "effective_density_of_conduction_states_at_300_K_per_cm3": 5.5e+21, "distance_to_the_next_conduction_band_of_its_spin_eV": 0.01, "hole_mass_mₑ": "over 50", "hole_masses_by_direction_mₑ": {"at 18° from [10−1]": "over 50", "across that direction": "over 50"}, "hole_density_of_states_mass_mₑ": 25, "effective_density_of_valence_states_at_300_K_per_cm3": 3.1e+21, "distance_to_the_next_valence_band_of_its_spin_eV": 0.72}, "ground_state": {"method": "r²SCAN", "program": "dft", "energy_above_hull_meV_per_atom": 36, "magnetic_order": "antiferromagnetic", "kind_of_order_is_decided_in_this_method": false}, "notes_on_the_results": {"notes": ["Electrons: 320 mₑ along b, 340 at 21° from [101] and 1900 at 22° from [10−1], with a harmonic mean of 460. Their density-of-states mass, with all bands and valleys, is 36.2 mₑ. At the edge's own wavevector, the next band of its spin lies 0.02 eV higher. Among the states within 0.1 eV of the edge, that vertical distance falls to about 0.01 eV.", "Holes: over 100000 mₑ at 18° from [10−1] and 69 across that direction, with a harmonic mean of 100. Their density-of-states mass, with all bands and valleys, is 24.7 mₑ. At the edge's own wavevector, the next band of its spin lies 0.72 eV lower. Among the states within 0.1 eV of the edge, that vertical distance is no smaller.", "The gap of these bands, 0.97 eV, is well under HSE06's, 2.84, so their edges may be other states than the real ones, or have other shapes.", "The magnetic cell is twice as large as the crystal's primitive cell. That folds the bands, so the next band can be the same one, brought from another wavevector.", "The remaining notes are on the crystal's structure and ground state.", "The magnetic order is undecided, since the lowest states are too close to rank with confidence.", "The gap depends on the order: in r²SCAN and on the same k-points, another state, with a net moment of 2.0 μB per formula unit, has a gap that is 0.07 eV narrower.", "Without a U, the gap in r²SCAN of a compound with moments on an open d shell can be several times too narrow.", "The ground state leaves out spin–orbit coupling, which is strong on Ru, and can change or remove the moments, and with them the order and any gap."]}, "run_times": {"this_property": ["r²SCAN single point with band energies, 5 runs (22 atoms, 128 k-points, spin-polarised): from 24 s (bands at 2 k-points) to 92 s (bands at 320 k-points) on 16 vCPUs (AMD EPYC), summing to 4.6 min.", "BoltzTraP2, band interpolation and Boltzmann transport (22 atoms, 6 bands, 44 irreducible k-points): 3 s on 4 vCPUs (AMD EPYC).", "Together these used 74 vCPU-minutes."]}}